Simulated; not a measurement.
{"formula": "YPO4", "space_group": "P2_1/c", "property": "effective masses", "method": {"name": "r²SCAN without spin–orbit coupling or phonons, as the bare bands' conductivity masses, averaged over each edge's carriers at 300 K", "program": "The DFT code and BoltzTraP2 26.3.1", "known_error": "We have no test on bands as narrow as its holes', whose masses depend strongly on the functional, and whose real carriers often hop as small polarons, while in our tests the electrons' masses of 12 semiconductors were 8% off HSE06's."}, "notes": ["A carrier's mass is the harmonic mean over directions.", "The distance to the next band is the least at one k-point, among the states within 0.1 eV of the edge.", "Coordinates of k are in the reciprocal axes of the conventional cell.", "The remaining notes are on the crystal's structure and ground state.", "The gap in r²SCAN is typically 20 to 30% too narrow, by our tests."], "structure": {"cell": {"a": 6.292, "b": 6.777, "c": 7.912, "beta": 126.18}, "sites": [["Y", "4e", 0.1887, 0.1522, 0.2816], ["P", "4e", 0.311, 0.6603, 0.1981], ["O", "4e", 0.1208, 0.6616, 0.6144], ["O", "4e", 0.1807, -0.0014, 0.7475], ["O", "4e", 0.3447, 0.5993, 0.028], ["O", "4e", 0.4054, 0.2085, 0.1178]], "relaxed_in": "r²SCAN", "starting_structure": "a calculated one from the Materials Cloud three-dimensional crystals database, as copied in the data set Massive Atomic Diversity"}, "values": {"electron_mass_mₑ": 1.8, "electron_masses_by_direction_mₑ": {"at 9° from the normal to the bc plane": 0.84, "at 9° from c": 3.3, "along b": 5.0}, "electron_density_of_states_mass_mₑ": 2.1, "effective_density_of_conduction_states_at_300_K_per_cm3": 7.5e+19, "conduction_bottom_at": "Γ", "distance_to_the_next_conduction_band_eV": 0.0, "hole_mass_mₑ": 5.1, "hole_masses_by_direction_mₑ": {"along b": 2.6, "at 7° from c": 7.2, "at 7° from the normal to the bc plane": 17}, "hole_density_of_states_mass_mₑ": 7.6, "effective_density_of_valence_states_at_300_K_per_cm3": 5.3e+20, "valence_top_at": "zone-boundary point k = (0.5, 0, 0)", "distance_to_the_next_valence_band_eV": 0.0}, "ground_state": {"method": "r²SCAN", "program": "dft", "energy_above_hull_meV_per_atom": 38, "magnetic_order": "none"}, "notes_on_the_results": {"notes": ["The remaining notes are on the crystal's structure and ground state.", "The crystal lies 38 meV per atom above another structure of this formula, a measured one (COD 1530427) in space group I4_1/amd."]}, "run_times": {"this_property": ["r²SCAN single point with band energies, 5 runs (24 atoms, 36 k-points): from 8 s (bands at 63 k-points) to 22 s (bands at 320 k-points) on 16 vCPUs (AMD EPYC), summing to 87 s.", "BoltzTraP2, band interpolation and Boltzmann transport (24 atoms, 8 bands, 580 irreducible k-points): 7 s on 4 vCPUs (AMD EPYC).", "Together these used 24 vCPU-minutes."]}}